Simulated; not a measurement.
{"formula": "MgTiO3", "space_group": "R-3", "property": "how the gap and the moments change with volume and pressure", "method": {"name": "a calculation under pressure, starting from the crystal as relaxed in BEEF-vdW", "program": "VASP 6.6.1", "run_in": "BEEF-vdW", "as_run": ["VASP calculated the response to pressure, in BEEF-vdW."], "in_general": "The crystal is held at 2% less and more volume, or 1% if its gap is narrow, with its shape and atoms relaxed, in the ground state's own method and magnetic order. The gap is that method's own, and not a hybrid's. No slope counts where the two sides differ widely, as when another band edge or spin state takes over. Our DFT code or VASP gives each cell's forces, stress, moments and levels. Our DFT code relaxes the atoms, and our own scripts do so for VASP, whose stress they correct for its cutoff. They also choose the cells and take differences."}, "structure": {"cell": {"a": 5.112, "c": 14.09}, "sites": [["Mg", "6c", 0, 0, 0.1448], ["Ti", "6c", 0, 0, 0.3572], ["O", "18f", 0.0158, 0.3712, 0.9201]], "relaxed_in": "BEEF-vdW", "starting_structure": "a measured one from the Crystallography Open Database"}, "values": {"gap's_slope_with_the_logarithm_of_the_volume_in_eV": -1.63, "gap's_slope_with_pressure_in_meV_per_GPa": 10.5, "least_direct_gap's_slope_with_the_logarithm_of_the_volume_in_eV": -1.69, "growth_of_the_moments_for_1%_more_volume_in_%": null, "bulk_modulus_under_hydrostatic_pressure_in_GPa": 155}, "notes_on_the_results": {"notes": ["VASP calculated the response to pressure, in BEEF-vdW.", "Under pressure: with 2% less and more volume (steps of 0.02 in ln V), and the shape and atoms relaxed, the pressure changes by +3.25 and −2.95 GPa, which is a bulk modulus of 155 GPa. Each 1% of volume changes a by 0.27% and c by 0.45%.", "The BEEF-vdW gap changes by +33 meV when squeezed and by −32 meV when stretched, so dE/d ln V is −1.63 eV and dE/dP is 10.5 meV per GPa.", "The least direct gap changes by +35 meV when squeezed and by −33 meV when stretched, so its dE/d ln V is −1.69 eV and its dE/dP is 10.9 meV per GPa."]}, "run_times": {"this_calculation": ["The learned potential PET-OMat, finite-difference Hessian to precondition DFT's relaxation, 5 runs (10 atoms): 7 to 8 s each on 4 vCPUs (AMD EPYC), summing to 38 s.", "VASP, BEEF-vdW relaxation in a fixed cell, 5 runs (10 atoms, 432 k-points): from 2.2 min (2 steps) to 4.3 min (3 steps) on 16 vCPUs, summing to 15 min.", "VASP, BEEF-vdW single point with band energies, 3 runs (10 atoms, 98 k-points): from 50 s (bands at 45 k-points) to 75 s (bands at 41 k-points) on 16 vCPUs, summing to 3.1 min.", "Together these used 4.9 vCPU-hours."]}}